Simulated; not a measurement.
{"subject": "Diffusion of one Mn adatom at an A step (with a square microfacet) of Ag(111)", "series": ["Adatoms at an A step (with a square microfacet) of Ag(111), in which the adatom changes", "Mn adatoms at an A step (with a square microfacet) of metals' close-packed faces, in which the substrate's metal changes"], "substrate": "The cell has Ag₈₀ and one adatom, in 11.53 × 11.89 Å at 90°, and is 24.9 Å high. It was cut from the fcc crystal (a = 4.077 Å in r²SCAN+rVV10), with close-packed rows along x, and its lowest 40 atoms are held. The slab is the vicinal (3 2 2) face, whose straight steps have no kinks and lie only four or five rows apart. The clean slab was relaxed in each semilocal method, also from one random shake, which found nothing lower by over 0.02 eV. No other reconstruction was tried, whatever the real face does.", "method": {"r²SCAN+rVV10": "Plane-wave PAW in the DFT code, with a cutoff of 510 eV (the middle of a smooth one), 3 × 3 k-points centred on Γ, Gaussian smearing of 0.15 eV extrapolated to zero, and a dipole correction. Spin is collinear, with a free moment. Each site and saddle is converged to 0.03 eV/Å on DFT's own forces, and each saddle's DFT curvature along its path is negative or nearly zero, unless a doubt says otherwise. Forces had an SCF tolerance of 1e-6 eV an atom, which is looser than the default. Each energy had the default, and the program's search for lower electronic states.", "PBEsol": "Converged in the same way at its own lattice constant (-0.6%), with a cutoff of 420 eV. Its points began at r²SCAN+rVV10's, and it had no search of its own for other sites or paths.", "RPBE": "Converged in the same way at its own lattice constant (+3.3%), with a cutoff of 420 eV. Its points began at r²SCAN+rVV10's, and it had no search of its own for other sites or paths.", "search": "The learned potential PET-OMat-S v1.0.0, corrected to this case's 30 r²SCAN+rVV10 points, proposed the structures. From 19 unlike places it found 6 sites and traced 5 paths between sites, and 3 exchanges with one surface atom, of which DFT followed the lowest if it came within about 0.6 eV of the hops. Every energy here is DFT's, but which sites a saddle joins, and the stability of each point in other directions, rest on that corrected potential.", "left_out": "The energies have no zero-point or thermal part, and no spin–orbit coupling. The cell is neutral, and the surface has no defects but those named."}, "known_errors": ["Against 5 measured barriers along steps, r²SCAN+rVV10's median error is 35% (0.27 eV), and against 10 measured Ehrlich–Schwoebel barriers it is 0.15 eV (120% of their mean size), with 0.68 eV the worst. PBEsol's are 39% and 136%, and RPBE's 30% and 98%. Always guessing the median measured value would err by 18% and 0.05 eV (44%), so both miss our marks. It was noticed afterwards that one measured descent probably counts from a trap at the step's brink. Counted so, r²SCAN+rVV10's median error falls to 0.10 eV (85%), which still misses. Real steps have kinks, at which descent can be easier. On flat faces, mostly of metals, r²SCAN+rVV10's barriers have a median error of 26% against 87 measurements, which misses our mark of 20%.", "Against 26 measured adsorption energies of metal atoms, nearly all on metals, r²SCAN+rVV10's median error is 26% (0.53 eV; always guessing the measured median gives 15%), and it binds too strongly in 21. That misses our mark of 10%.", "A harder search from other starts, begun on another potential, was made for 7 random cases of this sort (1 slower one had not ended, and may do worse). It changed none of 27 barriers by over 0.03 eV, and 1 more had a value in only one of the searches. Rearranged structures are only met by chance, and it met one over 0.1 eV below the usual search's lowest in none of those cases.", "In 4 random cases at steps, one more layer with a finer k-mesh and more vacuum changed barriers by a mean of 0.02 eV (4% of their mean size) and at most 0.05 eV, and adsorption energies by a mean of 0.01 eV (1% or less of their mean size) and at most 0.01 eV. It changed one case's Ehrlich–Schwoebel barriers by more, from +0.09 to -0.06 eV by a hop, and from -0.07 to -0.16 by exchange. Wider terraces weren't tried. "], "meanings": "An adsorption energy is from the clean slab and the free atom, and is negative where the atom binds. The terrace's hop runs along the step, between the first and second rows behind the edge's own. A barrier for descending counts from the lowest site at the brink, or from the terrace's if the brink has none. An Ehrlich–Schwoebel barrier is the descent's saddle less that of the terrace's hop. In an exchange the adatom takes the place of an atom of the edge, and pushes it out to the step's foot. Exchange on the terrace and along the foot isn't covered, though on some (100) faces it is the terrace's easier move.", "doubts": ["Some of these results are doubtful; see the notes after them."], "energies_eV": {"barrier for hopping on the terrace": {"r²SCAN+rVV10": 0.051, "PBEsol": 0.056, "RPBE": 0.043}, "barrier for hopping along the step's foot": {"r²SCAN+rVV10": 0.3, "PBEsol": 0.365, "RPBE": 0.298}, "barrier for descending by a hop": {"r²SCAN+rVV10": 0.41, "PBEsol": 0.494, "RPBE": 0.334}, "Ehrlich–Schwoebel barrier, by a hop": {"r²SCAN+rVV10": 0.395, "PBEsol": 0.471, "RPBE": 0.312}, "barrier for descending by exchange": {"r²SCAN+rVV10": 0.22, "PBEsol": 0.23, "RPBE": 0.116}, "Ehrlich–Schwoebel barrier, by exchange": {"r²SCAN+rVV10": 0.205, "PBEsol": 0.207, "RPBE": 0.094}, "energy at the step's foot, from the terrace": {"r²SCAN+rVV10": -0.634, "PBEsol": -0.692, "RPBE": -0.53}, "adsorption energy at the step's foot": {"r²SCAN+rVV10": -2.749, "PBEsol": -3.039, "RPBE": -2.042}, "adsorption energy in the rearranged structure": {"r²SCAN+rVV10": -2.833}}, "agreement_between_methods": ["The barrier for hopping along the step's foot spans 0.067 eV among these 3 methods, or 21% of their mean size.", "The adsorption energy at the step's foot spans 0.997 eV among these 3 methods, or 38% of their mean size.", "Of descent by a hop and descent by exchange, descent by exchange is lower in r²SCAN+rVV10, PBEsol and RPBE.", "They agree on the sign of each energy that more than one of them gives."], "rates_per_second": {"about": "At 25, 100, 250 and 400 °C, for crossing one copy of that saddle from the site that its barrier counts from, by transition-state theory with no tunnelling or recrossing. Every method takes r²SCAN+rVV10's prefactors, which treat the adatom alone, on a held slab, as a quantum harmonic oscillator. The prefactors haven't been checked against measurements, and an error of 0.1 eV in a barrier changes a rate 49-fold at 25 °C and 5.6-fold at 400 °C.", "hopping on the terrace": {"prefactor": "1.6e12, 1.6e12, 1.6e12, 1.6e12 (from vibrations of 2.2, 2.4 and 4.7 THz at the site, and 3.1 and 4.8 THz across the saddle)", "note": "The barrier is under 3 kT from 25 °C in r²SCAN+rVV10, PBEsol and RPBE. The motion is then no longer by separate hops, and the rate is only a scale.", "r²SCAN+rVV10": "2.2e11, 3.3e11, 5.3e11, 6.8e11", "PBEsol": "1.8e11, 2.9e11, 4.7e11, 6.2e11", "RPBE": "3.1e11, 4.3e11, 6.3e11, 7.8e11", "fastest_over_slowest": "1.7, 1.5, 1.3, 1.3"}, "hopping along the step's foot": {"prefactor": "3.6e12, 3.6e12, 3.6e12, 3.6e12 (from vibrations of 3.1, 3.7 and 4.4 THz at the site, and 3.0 and 4.7 THz across the saddle)", "r²SCAN+rVV10": "3.0e7, 3.2e8, 4.6e9, 2.0e10", "PBEsol": "2.4e6, 4.2e7, 1.1e9, 6.6e9", "RPBE": "3.3e7, 3.4e8, 4.8e9, 2.1e10", "fastest_over_slowest": "14, 8, 4.4, 3.2"}, "descending by a hop": {"prefactor": "2.0e12, 2.0e12, 1.9e12, 1.9e12 (from vibrations of 2.1, 2.4 and 4.7 THz at the site, and 2.8 and 4.5 THz across the saddle)", "r²SCAN+rVV10": "2.3e5, 5.7e6, 2.2e8, 1.7e9", "PBEsol": "8.7e3, 4.2e5, 3.4e7, 3.9e8", "RPBE": "4.4e6, 6.0e7, 1.2e9, 6.1e9", "fastest_over_slowest": "5.1e2, 1.4e2, 35, 16"}, "descending by exchange": {"prefactor": "1.6e12, 1.6e12, 1.6e12, 1.6e12 (assumed to be that for hopping on the terrace, so these rates may be tenfold off or more)", "note": "The barrier is under 3 kT from 250 °C in RPBE. The motion is then no longer by separate hops, and the rate is only a scale.", "r²SCAN+rVV10": "3.1e8, 1.7e9, 1.2e10, 3.7e10", "PBEsol": "2.1e8, 1.3e9, 9.9e9, 3.1e10", "RPBE": "1.8e10, 4.4e10, 1.2e11, 2.2e11", "fastest_over_slowest": "85, 35, 13, 7.1"}}, "sites_and_saddles_in_r²SCAN+rVV10": {"terrace site": {"nearest_neighbours_A": "2 Ag at 2.65, 1 Ag at 2.67", "distance_beyond_the_edge's_row_A": -4.14, "height_over_the_edge's_row_A": 2.12, "most_displaced_atom_of_the_slab": "Ag, by 0.05 Å", "adatom's_Bader_charge_e": 0.57, "adatom's_Hirshfeld_moment_muB": 5.03, "cell's_moment_muB": 5.04, "change_in_the_work_function_eV": -0.34, "atoms_around_the_adatom_A": "Mn 0.00 0.00 0.00; Ag -1.48 0.36 -2.18; Ag 1.48 0.36 -2.17; Ag 0.00 -2.10 -1.65; Ag 0.00 2.76 -2.57; Ag -2.87 -2.05 -1.62; Ag 2.87 -2.05 -1.62"}, "saddle on the terrace": {"energy_over_the_terrace_site_eV": 0.051, "nearest_neighbours_A": "1 Ag at 2.59, 1 Ag at 2.60, 1 Ag at 3.04", "distance_beyond_the_edge's_row_A": -3.65, "height_over_the_edge's_row_A": 2.1, "most_displaced_atom_of_the_slab": "Ag, by 0.14 Å", "adatom's_Bader_charge_e": 0.56, "adatom's_Hirshfeld_moment_muB": 5.04, "cell's_moment_muB": 5.06, "change_in_the_work_function_eV": -0.34, "adatom's_rough_share_of_the_motion_along_the_path": 0.97, "atoms_around_the_adatom_A": "Mn 0.00 0.00 0.00; Ag -0.72 0.89 -2.32; Ag 0.83 -1.69 -1.79; Ag -2.05 -1.53 -1.64; Ag 2.15 0.81 -2.14; Ag -0.66 -4.01 -1.32; Ag -3.57 0.85 -2.22; Ag 0.76 3.26 -2.68"}, "site at the brink": {"energy_over_the_terrace_site_eV": 0.036, "nearest_neighbours_A": "2 Ag at 2.65, 1 Ag at 2.70", "distance_beyond_the_edge's_row_A": -1.65, "height_over_the_edge's_row_A": 2.11, "most_displaced_atom_of_the_slab": "Ag, by 0.05 Å", "adatom's_Bader_charge_e": 0.55, "adatom's_Hirshfeld_moment_muB": 5.04, "cell's_moment_muB": 5.02, "change_in_the_work_function_eV": -0.34, "atoms_around_the_adatom_A": "Mn 0.00 0.00 0.00; Ag -1.48 0.40 -2.16; Ag 1.48 0.40 -2.16; Ag 0.00 -2.07 -1.73; Ag 0.00 2.78 -2.59; Ag 2.86 -2.02 -1.71; Ag -2.87 -2.02 -1.71"}, "saddle of the descent by a hop": {"energy_over_the_terrace_site_eV": 0.446, "nearest_neighbours_A": "2 Ag at 2.61", "distance_beyond_the_edge's_row_A": 1.0, "height_over_the_edge's_row_A": 1.91, "most_displaced_atom_of_the_slab": "Ag, by 0.04 Å", "adatom's_Bader_charge_e": 0.5, "adatom's_Hirshfeld_moment_muB": 5.14, "cell's_moment_muB": 5.02, "change_in_the_work_function_eV": -0.37, "adatom's_rough_share_of_the_motion_along_the_path": 0.98, "atoms_around_the_adatom_A": "Mn 0.00 0.00 0.00; Ag 1.48 0.59 -2.07; Ag -1.48 0.59 -2.07; Ag 0.00 3.00 -2.44; Ag 1.44 -1.62 -3.87; Ag -1.44 -1.62 -3.87"}, "saddle of the descent by exchange": {"energy_over_the_terrace_site_eV": 0.256, "nearest_neighbours_A": "1 Ag at 2.56, 1 Ag at 2.62, 1 Ag at 2.70, 1 Ag at 2.99", "distance_beyond_the_edge's_row_A": -0.85, "height_over_the_edge's_row_A": 1.53, "most_displaced_atom_of_the_slab": "Ag, by 1.18 Å, with its neighbours 1 Mn at 2.56, 1 Ag at 2.60, 1 Ag at 2.75, 1 Ag at 3.00 Å", "adatom's_Bader_charge_e": 0.62, "adatom's_Hirshfeld_moment_muB": 4.86, "cell's_moment_muB": 4.94, "change_in_the_work_function_eV": -0.2, "adatom's_rough_share_of_the_motion_along_the_path": 0.31, "atoms_around_the_adatom_A": "Mn 0.00 0.00 0.00; Ag 0.55 -2.23 -1.14; Ag -1.32 1.39 -1.79; Ag 1.59 1.34 -1.73; Ag -2.49 -1.10 -1.23; Ag 3.03 -1.04 -1.22; Ag -1.25 -0.91 -3.69; Ag 1.56 -0.91 -3.65"}, "site at the step's foot": {"energy_over_the_terrace_site_eV": -0.634, "nearest_neighbours_A": "2 Ag at 2.69, 1 Ag at 2.77, 1 Ag at 2.78, 1 Ag at 2.79", "distance_beyond_the_edge's_row_A": 2.45, "height_over_the_edge's_row_A": -0.12, "most_displaced_atom_of_the_slab": "Ag, by 0.09 Å", "adatom's_Bader_charge_e": 0.66, "adatom's_Hirshfeld_moment_muB": 4.81, "cell's_moment_muB": 4.86, "change_in_the_work_function_eV": -0.12, "atoms_around_the_adatom_A": "Mn 0.00 0.00 0.00; Ag -1.50 0.20 -2.22; Ag 1.50 0.20 -2.22; Ag 0.00 -2.21 -1.67; Ag -1.44 2.36 -0.31; Ag 1.44 2.36 -0.31; Ag 0.00 2.67 -2.75; Ag -2.88 -2.23 -1.70; Ag 2.88 -2.23 -1.70"}, "saddle along the step's foot": {"energy_over_the_terrace_site_eV": -0.334, "nearest_neighbours_A": "1 Ag at 2.58, 2 Ag at 2.82, 1 Ag at 2.83", "distance_beyond_the_edge's_row_A": 2.99, "height_over_the_edge's_row_A": -0.13, "most_displaced_atom_of_the_slab": "Ag, by 0.21 Å", "adatom's_Bader_charge_e": 0.62, "adatom's_Hirshfeld_moment_muB": 4.94, "cell's_moment_muB": 5.01, "change_in_the_work_function_eV": -0.16, "adatom's_rough_share_of_the_motion_along_the_path": 0.92, "atoms_around_the_adatom_A": "Mn 0.00 0.00 0.00; Ag -0.01 0.77 -2.47; Ag -0.01 2.78 -0.43; Ag 1.41 -1.69 -1.75; Ag -1.43 -1.69 -1.75; Ag 2.86 0.72 -2.24; Ag -2.88 0.72 -2.24; Ag 2.86 2.90 -0.44; Ag -2.88 2.90 -0.44"}, "rearranged structure": {"energy_over_the_terrace_site_eV": -0.717, "nearest_neighbours_A": "1 Ag at 2.79, 1 Ag at 2.80, 1 Ag at 2.81, 1 Ag at 2.83, 1 Ag at 2.84, 2 Ag at 2.87, 1 Ag at 2.88", "distance_beyond_the_edge's_row_A": 0.04, "height_over_the_edge's_row_A": 0.01, "most_displaced_atom_of_the_slab": "Ag, by 2.82 Å, with its neighbours 1 Ag at 2.73, 1 Ag at 2.75, 1 Mn at 2.79, 1 Ag at 2.80, 1 Ag at 2.85 Å", "adatom's_Bader_charge_e": 0.74, "adatom's_Hirshfeld_moment_muB": 4.62, "cell's_moment_muB": 4.77, "change_in_the_work_function_eV": -0.06, "atoms_around_the_adatom_A": "Mn 0.00 0.00 0.00; Ag 1.43 -2.36 0.42; Ag -1.43 0.27 -2.39; Ag 1.44 0.28 -2.40; Ag -1.42 2.42 -0.40; Ag 1.43 2.42 -0.41; Ag 2.87 0.01 0.04; Ag -0.06 -2.18 -1.87; Ag -2.88 0.04 -0.02; Ag 0.00 2.75 -2.87; Ag -2.90 -2.18 -1.80; Ag 2.93 -2.18 -1.87"}}, "clean_surface": {"work_function_eV": {"r²SCAN+rVV10": 4.38, "PBEsol": 4.47, "RPBE": 4.13}}, "free_atom": {"moment_muB": {"r²SCAN+rVV10": 5.0, "PBEsol": 5.0, "RPBE": 5.0}}, "notes_on_the_results": {"doubts": ["The search met a structure in which the atom has gone beneath the surface, or displaced or reacted with its atoms, and which is 0.08 eV lower in r²SCAN+rVV10. So any barriers are those of a metastable adatom. In r²SCAN+rVV10 that structure is the exchange's end."]}, "run_times": ["r²SCAN+rVV10 relaxation of a bulk metal in the DFT code (1 atoms): 8 s on 8 vCPUs (AMD EPYC).", "r²SCAN+rVV10 relaxation of a clean slab (80 atoms): 582 s on 16 vCPUs (AMD EPYC).", "search for sites and paths on the learned potential PET-OMat-S v1.0.0 (81 atoms): 143 s on 8 vCPUs (Intel Xeon).", "r²SCAN+rVV10 single points that steer the search in the DFT code, 8 runs (81 atoms): 21 to 29 s each on one H100.", "search for sites and paths on the learned potential PET-OMat-S v1.0.0, corrected to the DFT points so far, 2 runs (81 atoms): 181 to 199 s each on 8 vCPUs (Intel Xeon).", "r²SCAN+rVV10 points that settle a minimum, and its search for lower states, in the DFT code, 4 runs (81 atoms): 40 to 51 s each on one H100.", "r²SCAN+rVV10 points that settle a saddle, and its search for lower states, in the DFT code, 4 runs (81 atoms): 54 to 71 s each on one H100.", "r²SCAN+rVV10 single point of a clean slab, with the search for lower states, in the DFT code (80 atoms): 1,205 s on 16 vCPUs (AMD EPYC 9755).", "r²SCAN+rVV10 states of a free atom in the DFT code (1 atoms): 39 s on 8 vCPUs (AMD EPYC).", "r²SCAN+rVV10 single points for the adatom's vibrations in the DFT code, 6 runs (81 atoms): 52 to 69 s each on one H100.", "PBEsol relaxation of a bulk metal in the DFT code (1 atoms): 8 s on 8 vCPUs (AMD EPYC).", "PBEsol relaxation of a clean slab, 2 runs (80 atoms): 45 to 281 s each on 16 vCPUs (AMD EPYC).", "PBEsol single point of a clean slab, with the search for lower states, in the DFT code (80 atoms): 314 s on 16 vCPUs (AMD EPYC).", "PBEsol states of a free atom in the DFT code (1 atoms): 10 s on 8 vCPUs (AMD EPYC).", "PBEsol points that settle a minimum, and its search for lower states, in the DFT code, 3 runs (81 atoms): 31 to 36 s each on one H100.", "PBEsol points that settle a saddle, and its search for lower states, in the DFT code, 4 runs (81 atoms): 38 to 58 s each on one H100.", "RPBE relaxation of a bulk metal in the DFT code (1 atoms): 8 s on 8 vCPUs (AMD EPYC).", "RPBE relaxation of a clean slab, 2 runs (80 atoms): 29 to 292 s each on 16 vCPUs (AMD EPYC).", "RPBE single point of a clean slab, with the search for lower states, in the DFT code (80 atoms): 360 s on 16 vCPUs (AMD EPYC).", "RPBE states of a free atom in the DFT code (1 atoms): 13 s on 8 vCPUs (AMD EPYC).", "RPBE points that settle a minimum, and its search for lower states, in the DFT code, 3 runs (81 atoms): 32 to 44 s each on one H100.", "RPBE points that settle a saddle, and its search for lower states, in the DFT code, 4 runs (81 atoms): 36 to 48 s each on one H100."]}